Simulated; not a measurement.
{"formula": "Tl2Ce2MnS6", "space_group": "C2/m", "property": "magnetic ground state among collinear orders", "method": {"name": "r²SCAN+rVV10", "program": "dft", "known_error": "On insulators without a U in our tests, it told rightly whether a magnet has a net moment or is an antiferromagnet in 124 of 135, missed measured ordered moments by 0.4 μB on average, and gave an order to 9 of 22 that really have none. Its competing phases and elements may have used any of our builds. Put on one zero, their energies agreed within 0.13 meV per atom in nine of ten, but about one magnetic run in fifty ended in another state."}, "notes": ["The moments are spins alone, and a site's is that within a sphere whose radius is about 0.4 of its atom's shortest bond.", "The values with spin–orbit coupling rest on a further run, with no atom moved and the spins started along c. All the others leave it out.", "r²SCAN leaves the 4f electron of trivalent Ce at the Fermi level, which can make an insulator a metal. A partly filled 4f shell has several states in r²SCAN, and a calculation can end in one that is up to 0.1 eV per atom above the lowest.", "Without a U, the gap in r²SCAN+rVV10 of a compound with moments on an open d shell can be several times too narrow."], "caution": "Some of these results are doubtful; see the notes after them.", "structure": {"cell": {"a": 6.824, "b": 11.801, "c": 7.738, "beta": 106.93}, "sites": [["Tl", "4g", 0, 0.1665, 0], ["Ce", "4h", 0, 0.334, 0.5], ["Mn", "2c", 0, 0, 0.5], ["S", "4i", 0.2509, 0, 0.308], ["S", "8j", 0.2278, 0.1634, 0.6968]], "relaxed_in": "r²SCAN+rVV10", "starting_structure": "a calculated one from the Alexandria database"}, "values": {"magnetic_order": "ferromagnetic", "kind_of_order_is_decided_in_this_method": true, "net_moment_μB_per_formula_unit": 5.0, "magnetisation_T": 0.2, "site_moments_μB": {"Ce": 0.16, "Mn": 4.29}, "with_spin_orbit": {"sizes_of_spin_moments_μB": {"Ce": 0.15, "Mn": 4.29}, "net_spin_moment_μB_per_formula_unit": 4.99}, "without_it_on_the_same_k_points": {"sizes_of_spin_moments_μB": {"Ce": 0.16, "Mn": 4.29}, "net_spin_moment_μB_per_formula_unit": 5.0}, "list_of_orders": [{"order": "parallel spins", "energy_meV_per_magnetic_atom": 0}, {"order": "spins opposed in none of the Mn–Mn pairs at 6.82 Å and all at 7.74 Å", "energy_meV_per_magnetic_atom": 1.8}, {"order": "spins opposed in 1/3 of the Mn–Mn pairs at 6.82 Å and none at 7.74 Å", "energy_meV_per_magnetic_atom": 3.9}, {"order": "spins opposed in 2/3 of the Mn–Mn pairs at 6.82 Å and all at 7.74 Å", "energy_meV_per_magnetic_atom": 6.4}]}, "ground_state": {"method": "r²SCAN+rVV10", "program": "dft", "energy_above_hull_meV_per_atom": 86}, "notes_on_the_results": {"notes": ["By their coarse meshes of k-points, the list's energies can be several meV off.", "This is the lowest state found from seven collinear starts. The list's distances and energies, per Mn, are from rougher runs with fewer k-points, on the structure relaxed from parallel spins. With the full k-points, and relaxed only where that promised a gain, the best other state lies 1.8 meV per Mn higher. The list leaves out further states, from +7.0 up.", "Its Ce comes out tetravalent, with no moment, which is doubtful in a compound without N, O, F or Cl: in our tests Ce was trivalent in all 30 such compounds that had a gap and a measured structure, though most of their formulas ask for that. So the real crystal, if it exists, may have moments on Ce, and then a narrower gap or none, whatever the method's usual error."]}}